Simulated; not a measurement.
{"material": "amorphous Ho₀.₉Ge₀.₁O₁.₅₅ on monolayer WSe₂", "family": "amorphous insulators on monolayer channels", "design": {"channel": "WSe2", "host": "Ho", "guest": "Ge", "share": 0.1, "nitrogen": 0}, "what": "one periodic stack of amorphous Ho₀.₉Ge₀.₁O₁.₅₅ and monolayer WSe₂, with two interfaces", "formula": "Ho42W12Ge5H8O77Se24", "method": "A stack is periodic, with one perfect trigonal prismatic sheet of 12 formula units between the two faces of a film of the insulator. The film was melted and quenched alone by the learned potential PET-MAD, with every mass set to 25 u, and four hydrogens on each face, which extra anions balance (two H₂O in an oxide). Restraints kept it within 21 Å, the anions apart, and each hydrogen on an anion near its face. That potential, with D3's dispersion, laid the sheet on the film and set the stack's height. Then r²SCAN+rVV10 relaxed its atoms for up to about eight steps at Γ, and r²SCAN at one other k-point lined up the sheet and the film's middle by the potentials at their atoms. The insulator's edges are medians over 6 cells of the glass alone, which PET-MAD quenched and r²SCAN relaxed. They are from PBE0 with 1/ε∞ of exact exchange, in one snapshot of PET-MAD's zero-point and 300 K vibrations. The sheet is cut from the 2H crystal, as r²SCAN+rVV10 relaxes that. Its edges are the free sheet's in HSE06, each moved as spin–orbit coupling moves r²SCAN's. The code is our DFT code, but for the crystal, the spin–orbit shifts and the glass's ε∞, which are VASP's.", "check_against_measurements": {"summary": "This method failed its check, against 20 barriers for holes by photoemission on MoS₂ and WS₂ of one or more layers. A change of insulator was 1.31 eV off (root mean square), where 0.5 was allowed and predicting no change gives 1.28. The values were 1.0 eV off, and the worst, one each of TiO₂ and ZnO, 2.5 eV. Three changes of channel on silica were 0.95 eV off, against 0.57. Six conduction edges by internal photoemission were from 0.4 eV too low to 1.4 eV too high. These figures are from before hydrogen was tethered to the anions in the melt. The channel's gap, which the barrier for electrons subtracts, is unchecked, as are the density, the permittivity and the bonds.", "properties": {}}, "known_limit": "Where our DFT code holds a lanthanide's 4f shell in the core, it uses pslibrary's PAW files with an added f projector. That projector was set by agreement with VASP, so a repeat in VASP isn't wholly independent.", "caveats": ["The barriers rest on the dipoles of the film's faces, which the potential and the assumed amount of hydrogen set, and the standard errors leave that out. The potential feels no long-range field, and nothing keeps a film unpolarised. So a stack's barriers are for the film's middle, between faces whose own can differ by 2 eV. An insulator that is grown on a sheet may meet it quite differently, and its screening of the sheet's gap isn't included.", "A stack has a gap if r²SCAN gives it over 0.3 eV at its one k-point. The others are averaged in, and the mean is unsound if they are the majority.", "The learned potential treated Ho as Y. DFT has Ho with its 4f shell in the core, so the edges leave out any 4f levels.", "By our own rule, a cell is partly crystallised if its cations' strongest Bragg peak is over half a perfect crystal's. Glassy ones have 0.15 to 0.4 of it, and some lie between.", "The hybrid's gaps of these glasses can miss those of real films by about 2 eV either way. Silica's is 9.9 eV against a measured 8.9 (Afanas'ev and Stesmans, 2000).", "The quick quench leaves defects in some films, such as molecules of water, or silicon with under four anions."], "this_stack": {"electron_barrier_ev": 1.944, "hole_barrier_ev": 1.866, "r2scan_gap_at_one_k_point_ev": 2.181}, "mean_of_all_stacks": {"electron_barrier_ev": 2.484, "hole_barrier_ev": 1.325, "percent_with_a_gap": 100.0}, "partly_crystallised": false, "strongest_bragg_peak_of_the_cations": 0.394, "closest_pair_across_without_hydrogen": {"atoms": "Se–O", "angstrom": 2.99}, "hydrogens_on_no_anion": 0, "quench_ps": 14.7, "structure_from_learned_potential": {"lattice_angstrom": [[11.424, 0.0, 0.0], [-5.712, 9.894, 0.0], [0.0, 0.0, 24.974]], "sites_fractional": [["W", 0.1796, 0.6849, 0.0746], ["Se", 0.8461, 0.351, 0.008], ["Se", 0.8468, 0.3526, 0.1404], ["W", 0.3467, 0.0199, 0.0743], ["Se", 0.0155, 0.686, 0.0066], ["Se", 0.0134, 0.6871, 0.1401], ["W", 0.1777, 0.1834, 0.0727], ["Se", 0.8469, 0.8531, 0.0051], ["Se", 0.8459, 0.8532, 0.1389], ["W", 0.3461, 0.5188, 0.0736], ["Se", 0.013, 0.1865, 0.0062], ["Se", 0.0117, 0.1832, 0.1397], ["W", 0.5153, 0.8531, 0.0738], ["Se", 0.1796, 0.5189, 0.0074], ["Se", 0.1797, 0.5177, 0.1408], ["W", 0.5115, 0.35, 0.0729], ["Se", 0.1808, 0.018, 0.0065], ["Se", 0.1781, 0.0181, 0.1401], ["W", 0.6798, 0.688, 0.072], ["Se", 0.3458, 0.3519, 0.0066], ["Se", 0.3432, 0.3488, 0.1387], ["W", 0.8457, 0.0192, 0.0724], ["Se", 0.5111, 0.6853, 0.0063], ["Se", 0.5142, 0.6861, 0.1396], ["W", 0.6794, 0.1842, 0.0741], ["Se", 0.348, 0.8534, 0.0093], ["Se", 0.3474, 0.8522, 0.1404], ["W", 0.8495, 0.5198, 0.0732], ["Se", 0.5135, 0.1844, 0.0074], ["Se", 0.5131, 0.1862, 0.1407], ["W", 0.0128, 0.8525, 0.0728], ["Se", 0.6806, 0.5188, 0.0072], ["Se", 0.6809, 0.5196, 0.1369], ["W", 0.0131, 0.3514, 0.0739], ["Se", 0.6791, 0.019, 0.0062], ["Se", 0.6811, 0.0187, 0.1405], ["Ho", 0.6402, 0.711, 0.281], ["Ho", 0.5689, 0.559, 0.8212], ["O", 0.1902, 0.5185, 0.803], ["O", 0.9799, 0.437, 0.3692], ["O", 0.7505, 0.1689, 0.4001], ["O", 0.7439, 0.9992, 0.7014], ["O", 0.3158, 0.6614, 0.4032], ["O", 0.4218, 0.602, 0.6628], ["O", 0.7508, 0.5404, 0.5555], ["O", 0.2777, 0.0512, 0.7865], ["Ho", 0.3385, 0.3708, 0.294], ["O", 0.4566, 0.6302, 0.7745], ["O", 0.4718, 0.0019, 0.3661], ["O", 0.2943, 0.0561, 0.4379], ["O", 0.1731, 0.7655, 0.6838], ["Ho", 0.3963, 0.2184, 0.6096], ["O", 0.1568, 0.7787, 0.3616], ["O", 0.6565, 0.4372, 0.7831], ["Ho", 0.0206, 0.3244, 0.6472], ["O", 0.2711, 0.5166, 0.3103], ["Ho", 0.3857, 0.7315, 0.8321], ["O", 0.0959, 0.2178, 0.5093], ["Ho", 0.7052, 0.2073, 0.5646], ["O", 0.3736, 0.3606, 0.7965], ["Ge", 0.8319, 0.289, 0.3493], ["Ho", 0.1189, 0.0741, 0.7515], ["Ho", 0.2675, 0.4255, 0.5372], ["O", 0.0838, 0.9517, 0.307], ["O", 0.8469, 0.0941, 0.8249], ["Ho", 0.2926, 0.0295, 0.3421], ["Ho", 0.2055, 0.1854, 0.4375], ["Ho", 0.365, 0.9709, 0.7296], ["O", 0.3601, 0.0787, 0.883], ["O", 0.815, 0.684, 0.2482], ["O", 0.6049, 0.3336, 0.4241], ["Ho", 0.1131, 0.8863, 0.6345], ["Ho", 0.4596, 0.236, 0.8165], ["O", 0.9162, 0.1461, 0.5894], ["Ge", 0.4716, 0.963, 0.6164], ["Ho", 0.8219, 0.4719, 0.8375], ["O", 0.3948, 0.8883, 0.4811], ["Ho", 0.0169, 0.0955, 0.3173], ["O", 0.9885, 0.8033, 0.4597], ["O", 0.7951, 0.8931, 0.3268], ["O", 0.7243, 0.7368, 0.6759], ["O", 0.3103, 0.8801, 0.5878], ["Ho", 0.0109, 0.3144, 0.8138], ["O", 0.5322, 0.2225, 0.5337], ["O", 0.616, 0.8302, 0.4148], ["Ho", 0.0821, 0.6235, 0.7513], ["Ho", 0.0192, 0.7471, 0.2883], ["O", 0.6687, 0.6402, 0.4603], ["O", 0.7378, 0.3348, 0.3092], ["Ho", 0.196, 0.8958, 0.5038], ["O", 0.029, 0.7477, 0.5664], ["O", 0.5135, 0.5096, 0.2393], ["Ho", 0.6086, 0.8588, 0.5051], ["O", 0.5189, 0.8065, 0.2921], ["Ho", 0.2666, 0.6653, 0.6379], ["O", 0.8689, 0.5996, 0.7112], ["Ho", 0.8475, 0.7581, 0.5305], ["Ho", 0.5807, 0.5682, 0.6204], ["Ho", 0.5692, 0.7858, 0.7175], ["O", 0.825, 0.9362, 0.491], ["Ho", 0.7017, 0.3721, 0.705], ["O", 0.2834, 0.8985, 0.2705], ["O", 0.264, 0.7704, 0.8925], ["O", 0.5473, 0.3857, 0.6624], ["Ho", 0.9509, 0.522, 0.5609], ["O", 0.1384, 0.2678, 0.2597], ["Ho", 0.4747, 0.6001, 0.416], ["O", 0.6012, 0.7356, 0.8685], ["O", 0.8468, 0.3615, 0.6315], ["Ge", 0.3047, 0.7152, 0.4668], ["O", 0.9871, 0.6653, 0.8236], ["O", 0.361, 0.3993, 0.4595], ["O", 0.5408, 0.5505, 0.343], ["Ho", 0.1683, 0.8806, 0.8468], ["Ho", 0.2902, 0.4532, 0.7383], ["O", 0.6737, 0.0749, 0.4941], ["Ho", 0.0063, 0.6327, 0.4101], ["O", 0.1462, 0.5087, 0.695], ["O", 0.1332, 0.4932, 0.5849], ["Ge", 0.0713, 0.1223, 0.5714], ["O", 0.5306, 0.1287, 0.6375], ["Ho", 0.658, 0.4438, 0.3514], ["O", 0.1045, 0.6157, 0.2669], ["O", 0.916, 0.3694, 0.8816], ["O", 0.9658, 0.9483, 0.5943], ["Ho", 0.8845, 0.1569, 0.4695], ["O", 0.4468, 0.8616, 0.6738], ["O", 0.8554, 0.6442, 0.3607], ["Ho", 0.5796, 0.425, 0.497], ["Ho", 0.6415, 0.9668, 0.3481], ["O", 0.2345, 0.2056, 0.3538], ["O", 0.6127, 0.4152, 0.881], ["O", 0.9884, 0.8845, 0.7086], ["Ge", 0.8396, 0.7334, 0.7232], ["O", 0.2021, 0.0701, 0.556], ["O", 0.8685, 0.3567, 0.7713], ["O", 0.9846, 0.0856, 0.4072], ["O", 0.4584, 0.2496, 0.3048], ["O", 0.0215, 0.9589, 0.8286], ["O", 0.538, 0.9033, 0.7833], ["O", 0.1371, 0.6639, 0.4855], ["O", 0.4395, 0.415, 0.5652], ["O", 0.1793, 0.2645, 0.6133], ["O", 0.6117, 0.9682, 0.5865], ["O", 0.2635, 0.0693, 0.677], ["O", 0.0893, 0.2524, 0.7399], ["Ho", 0.3013, 0.7267, 0.316], ["O", 0.3888, 0.6482, 0.5063], ["Ho", 0.7077, 0.0982, 0.7664], ["O", 0.8882, 0.2024, 0.3071], ["Ho", 0.5306, 0.1136, 0.4433], ["O", 0.6683, 0.7594, 0.5719], ["Ho", 0.072, 0.4151, 0.2796], ["Ho", 0.8107, 0.897, 0.8461], ["O", 0.5595, 0.1678, 0.7546], ["O", 0.2605, 0.8029, 0.7875], ["O", 0.7536, 0.7421, 0.7809], ["O", 0.873, 0.3451, 0.5121], ["Ho", 0.7814, 0.9419, 0.6233], ["Ho", 0.8333, 0.8381, 0.4099], ["H", 0.3255, 0.9305, 0.2362], ["H", 0.7781, 0.6083, 0.2239], ["H", 0.5231, 0.4837, 0.2039], ["H", 0.5246, 0.2399, 0.2841], ["H", 0.2515, 0.7462, 0.9298], ["H", 0.9192, 0.3578, 0.9197], ["H", 0.5975, 0.4104, 0.9192], ["H", 0.3965, 0.0806, 0.9183]]}, "structure_after_r2scan": {"lattice_angstrom": [[11.424, 0.0, 0.0], [-5.712, 9.894, 0.0], [0.0, 0.0, 24.974]], "sites_fractional": [["W", 0.1848, 0.7064, 0.0722], ["Se", 0.8504, 0.3719, 0.0061], ["Se", 0.8516, 0.3731, 0.1392], ["W", 0.3507, 0.04, 0.0722], ["Se", 0.0187, 0.7066, 0.0047], ["Se", 0.0187, 0.7069, 0.1391], ["W", 0.1827, 0.205, 0.071], ["Se", 0.8513, 0.8736, 0.0043], ["Se", 0.8505, 0.8736, 0.1383], ["W", 0.3517, 0.5397, 0.0718], ["Se", 0.0171, 0.2067, 0.0042], ["Se", 0.0177, 0.2054, 0.1389], ["W", 0.5187, 0.8729, 0.072], ["Se", 0.1845, 0.5394, 0.0052], ["Se", 0.1852, 0.5393, 0.1392], ["W", 0.5163, 0.3717, 0.0711], ["Se", 0.1839, 0.0383, 0.0046], ["Se", 0.1833, 0.0398, 0.1389], ["W", 0.6838, 0.7073, 0.071], ["Se", 0.3504, 0.3728, 0.0042], ["Se", 0.3481, 0.3701, 0.1378], ["W", 0.8515, 0.0405, 0.0714], ["Se", 0.5172, 0.7066, 0.0042], ["Se", 0.5183, 0.7065, 0.1388], ["W", 0.6837, 0.2056, 0.0725], ["Se", 0.3524, 0.8741, 0.0058], ["Se", 0.352, 0.8731, 0.1388], ["W", 0.8528, 0.5403, 0.0717], ["Se", 0.5178, 0.2051, 0.0052], ["Se", 0.5171, 0.2068, 0.1392], ["W", 0.0175, 0.8726, 0.0718], ["Se", 0.6853, 0.5403, 0.0048], ["Se", 0.6846, 0.5394, 0.1365], ["W", 0.0182, 0.3723, 0.0722], ["Se", 0.684, 0.0399, 0.0049], ["Se", 0.6852, 0.0395, 0.1391], ["Ho", 0.643, 0.7054, 0.2836], ["Ho", 0.5781, 0.5558, 0.8212], ["O", 0.1845, 0.5188, 0.8002], ["O", 0.9719, 0.4341, 0.3797], ["O", 0.7425, 0.1583, 0.4016], ["O", 0.7361, 0.9841, 0.7003], ["O", 0.2904, 0.6575, 0.4087], ["O", 0.4206, 0.592, 0.6662], ["O", 0.7462, 0.532, 0.5552], ["O", 0.279, 0.0505, 0.7819], ["Ho", 0.3511, 0.3649, 0.2972], ["O", 0.4551, 0.6253, 0.7809], ["O", 0.4637, 0.9794, 0.3673], ["O", 0.2956, 0.0539, 0.4395], ["O", 0.1632, 0.7536, 0.679], ["Ho", 0.398, 0.2103, 0.6078], ["O", 0.1675, 0.7993, 0.3647], ["O", 0.6574, 0.4342, 0.7803], ["Ho", 0.02, 0.3188, 0.6467], ["O", 0.2997, 0.5128, 0.3339], ["Ho", 0.3567, 0.722, 0.8258], ["O", 0.0899, 0.2093, 0.5096], ["Ho", 0.7034, 0.1958, 0.5657], ["O", 0.3733, 0.3542, 0.794], ["Ge", 0.8244, 0.2889, 0.3539], ["Ho", 0.1231, 0.0753, 0.7459], ["Ho", 0.2608, 0.4153, 0.5376], ["O", 0.0861, 0.9556, 0.3065], ["O", 0.8462, 0.0954, 0.8208], ["Ho", 0.2923, 0.0316, 0.3434], ["Ho", 0.2032, 0.1798, 0.4389], ["Ho", 0.3642, 0.9767, 0.7232], ["O", 0.359, 0.0669, 0.8776], ["O", 0.8231, 0.6857, 0.2511], ["O", 0.5929, 0.3167, 0.4293], ["Ho", 0.109, 0.8798, 0.6319], ["Ho", 0.4602, 0.232, 0.8137], ["O", 0.9081, 0.1358, 0.5896], ["Ge", 0.4674, 0.9503, 0.6171], ["Ho", 0.8228, 0.4696, 0.8341], ["O", 0.3907, 0.8837, 0.4846], ["Ho", 0.0204, 0.0979, 0.32], ["O", 0.9952, 0.8056, 0.4609], ["O", 0.7958, 0.8895, 0.3299], ["O", 0.7216, 0.7317, 0.6701], ["O", 0.3056, 0.8739, 0.5888], ["Ho", 0.0046, 0.3103, 0.8087], ["O", 0.5312, 0.2147, 0.5372], ["O", 0.5982, 0.804, 0.4156], ["Ho", 0.0709, 0.6161, 0.7457], ["Ho", 0.0295, 0.7521, 0.2918], ["O", 0.6851, 0.6116, 0.4493], ["O", 0.7279, 0.3444, 0.3214], ["Ho", 0.1955, 0.896, 0.5052], ["O", 0.0197, 0.7394, 0.5665], ["O", 0.5027, 0.5163, 0.2356], ["Ho", 0.6024, 0.8477, 0.5037], ["O", 0.5222, 0.7998, 0.2966], ["Ho", 0.2636, 0.6564, 0.638], ["O", 0.8647, 0.5951, 0.7073], ["Ho", 0.8461, 0.7477, 0.5297], ["Ho", 0.5744, 0.5585, 0.6193], ["Ho", 0.5683, 0.773, 0.7195], ["O", 0.8166, 0.9222, 0.4879], ["Ho", 0.7025, 0.3665, 0.7033], ["O", 0.2798, 0.8955, 0.2722], ["O", 0.2499, 0.7652, 0.8908], ["O", 0.5493, 0.3781, 0.6594], ["Ho", 0.9457, 0.5127, 0.5616], ["O", 0.1486, 0.2828, 0.268], ["Ho", 0.4393, 0.5804, 0.4065], ["O", 0.6675, 0.7187, 0.8763], ["O", 0.8433, 0.3534, 0.6315], ["Ge", 0.2978, 0.7094, 0.4743], ["O", 0.986, 0.664, 0.819], ["O", 0.3509, 0.3958, 0.459], ["O", 0.5516, 0.5455, 0.3428], ["Ho", 0.1668, 0.8803, 0.8397], ["Ho", 0.2908, 0.4521, 0.7398], ["O", 0.6695, 0.0637, 0.4946], ["Ho", 0.0269, 0.6454, 0.4123], ["O", 0.1452, 0.5037, 0.6943], ["O", 0.1289, 0.4842, 0.5856], ["Ge", 0.0644, 0.1143, 0.5716], ["O", 0.5231, 0.1139, 0.6403], ["Ho", 0.682, 0.4741, 0.3709], ["O", 0.1218, 0.6156, 0.2823], ["O", 0.9186, 0.3702, 0.8781], ["O", 0.9589, 0.9389, 0.5923], ["Ho", 0.8797, 0.1481, 0.4703], ["O", 0.4424, 0.8493, 0.6752], ["O", 0.8789, 0.6613, 0.363], ["Ho", 0.5744, 0.4177, 0.4984], ["Ho", 0.6437, 0.9554, 0.3535], ["O", 0.2351, 0.1998, 0.356], ["O", 0.6109, 0.3962, 0.8777], ["O", 0.9875, 0.8821, 0.7053], ["Ge", 0.837, 0.7305, 0.7176], ["O", 0.1988, 0.0634, 0.5569], ["O", 0.8739, 0.3666, 0.7676], ["O", 0.9862, 0.0863, 0.4079], ["O", 0.4481, 0.2315, 0.3003], ["O", 0.0264, 0.9578, 0.8211], ["O", 0.5423, 0.8903, 0.7867], ["O", 0.1306, 0.661, 0.4922], ["O", 0.4317, 0.404, 0.5651], ["O", 0.1716, 0.2566, 0.6133], ["O", 0.6059, 0.9561, 0.5861], ["O", 0.2601, 0.0642, 0.6748], ["O", 0.0896, 0.2519, 0.7373], ["Ho", 0.3174, 0.7514, 0.3246], ["O", 0.382, 0.6396, 0.5103], ["Ho", 0.6983, 0.0823, 0.7645], ["O", 0.8963, 0.216, 0.3122], ["Ho", 0.5255, 0.1026, 0.4445], ["O", 0.6618, 0.7457, 0.5676], ["Ho", 0.0952, 0.4246, 0.3044], ["Ho", 0.8195, 0.8936, 0.8375], ["O", 0.5592, 0.1623, 0.7527], ["O", 0.2556, 0.8014, 0.7802], ["O", 0.7436, 0.7395, 0.7726], ["O", 0.8698, 0.332, 0.5146], ["Ho", 0.7727, 0.9291, 0.6211], ["Ho", 0.8357, 0.8269, 0.41], ["H", 0.3255, 0.9321, 0.2389], ["H", 0.7928, 0.6056, 0.2296], ["H", 0.5433, 0.474, 0.2155], ["H", 0.5385, 0.2474, 0.293], ["H", 0.1908, 0.6961, 0.9156], ["H", 0.8951, 0.3277, 0.9127], ["H", 0.5961, 0.3905, 0.9158], ["H", 0.3928, 0.0603, 0.912]]}, "definitions": "The barrier for holes is the channel's valence edge less the insulator's, and that for electrons is the insulator's conduction edge less the channel's. By our own rule, the glass's valence edge passes over one filled level for every 20 anions, which in oxides usually puts it 0.2 to 0.7 eV under the highest, and with nitrogen can put it further. Its conduction edge passes over up to as many empty levels that are spread over fewer than ten atoms.", "run_times": ["r²SCAN and HSE06 on the channel in our DFT code, 2 runs (3 to 12 atoms): 24 to 45 s each on 16 vCPUs (AMD EPYC, Intel Xeon).", "melt, quench and vibrations of the glass with PET-MAD, 6 runs (102 atoms): 1,863 to 2,447 s each on 4 vCPUs (AMD EPYC).", "r²SCAN relaxation of the glass in our DFT code, 6 runs (102 atoms): 233 to 535 s each on 16 vCPUs (AMD EPYC, Intel Xeon).", "levels of the glass in our DFT code, once with HSE06 and twice with dielectric-dependent PBE0, 6 runs (102 atoms): 219 to 376 s each on 16 vCPUs (AMD EPYC).", "melt and quench of the film with PET-MAD, 16 runs (132 atoms): 800 to 4,768 s each on 4 vCPUs (AMD EPYC, Intel Xeon).", "relaxation of the sheet on the film with PET-MAD and D3, 16 runs (168 atoms): 391 to 791 s each on 4 vCPUs (AMD EPYC).", "r²SCAN+rVV10 relaxation of the stack in our DFT code, 16 runs (168 atoms): 92 to 549 s each on 16 vCPUs (AMD EPYC, Intel Xeon)."]}